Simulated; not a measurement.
{"formula": "V2Co9Pd", "space_group": "P4/mmm", "property": "relaxed structure and formation energy", "method": {"name": "r²SCAN", "program": "dft", "known_error": "On magnetic metals in our tests, it missed measured formation enthalpies by 0.08 eV per atom and volumes by 2% on average. Its competing phases and elements may have used any of our builds. Put on one zero, their energies agreed within 0.13 meV per atom in nine of ten, but about one magnetic run in fifty ended in another state."}, "notes": ["A learned potential took the relaxation's first steps, and DFT finished it. No distortion of lower symmetry was looked for, except any that an order of spins or orbitals brings, so the crystal may be unstable against one.", "The hull is built from a list of measured and predicted phases of these elements, in the same method. Most of those were relaxed by a learned potential and then loosely by DFT, which in a few left the potential's cell as it was.", "In our tests the cohesive energies of 22 transition metals missed by 0.4 eV per atom on average, and a compound carries its elements' errors in proportion.", "The states at the Fermi level are averaged over about 0.1 eV.", "A label such as Co1 counts that element's sites, in the structure's order.", "Our list of phases has no other structure of this formula, so none was compared.", "r²SCAN puts the magnetic metals Cr, Fe and Co too low in energy beside many of their compounds, so one that has been made can seem unstable, most of all where that element is among its competing phases. In our tests, the formation energies of CoSb, Co₂P, Zr₂Co, HfCo₂, FeGe, FeSi and Cr₃Si lay about 0.1 to 0.2 eV per atom above measured ones, but those of Pt's alloys with Cr or Fe (CrPt₃, FePt, FePt₃ and Fe₃Pt) lay about as far below.", "r²SCAN can give a metal moments that are too large, or that the real one lacks, and can choose the wrong order."], "structure": {"cell": {"a": 3.582, "c": 10.648}, "sites": [["V", "2g", 0, 0, 0.3395], ["Co", "1c", 0.5, 0.5, 0], ["Co", "2e", 0, 0.5, 0.5], ["Co", "2h", 0.5, 0.5, 0.3376], ["Co", "4i", 0, 0.5, 0.173], ["Pd", "1a", 0, 0, 0]], "relaxed_in": "r²SCAN", "before_relaxation": {"source": "a calculated one from the Alexandria database", "space_group": "P4/mmm", "cell": {"a": 3.579, "c": 10.729}, "sites": [["V", "2g", 0, 0, 0.3385], ["Co", "1c", 0.5, 0.5, 0], ["Co", "2e", 0, 0.5, 0.5], ["Co", "2h", 0.5, 0.5, 0.3375], ["Co", "4i", 0, 0.5, 0.1735], ["Pd", "1a", 0, 0, 0]]}}, "values": {"formation_energy_eV_per_atom": 0.031, "energy_above_hull_meV_per_atom": 109, "cohesive_energy_eV_per_atom": 4.63, "band_gap_eV": 0.0, "states_at_fermi_level_per_eV_per_atom": 0.88, "unenhanced_sommerfeld_coefficient_mJ_per_K2_per_mol_of_atoms": 2.06, "density_g_per_cm3": 8.98, "volume_Å3_per_atom": 11.38, "magnetic_order": "ferrimagnetic", "kind_of_order_is_decided_in_this_method": true, "net_moment_μB_per_formula_unit": 10.4, "dimensions_of_bonding": 3, "is_polar": false, "nearest_neighbours_Å": {"V–Co": 2.48, "Co–Co": 2.49, "Co–Pd": 2.53}, "neighbours": {"V": "12 Co (4 at 2.48, 4 at 2.52 and 4 at 2.53 Å) [cuboctahedron]", "Co1": "4 Pd at 2.53 Å and 8 Co at 2.57 Å [cuboctahedron]", "Co2": "4 V at 2.48 Å and 8 Co (4 at 2.49 and 4 at 2.53 Å) [cuboctahedron]", "Co3": "8 Co (4 at 2.49 and 4 at 2.51 Å) and 4 V at 2.53 Å [cuboctahedron]", "Co4": "8 Co (2 at 2.51, 4 at 2.53 and 2 at 2.57 Å), 2 V at 2.52 Å and 2 Pd at 2.57 Å [cuboctahedron]", "Pd": "12 Co (4 at 2.53 and 8 at 2.57 Å) [cuboctahedron]"}, "shortest_distances_of_other_pairs_Å": {"V–V": 3.42, "Pd–Pd": 3.58, "V–Pd": 3.62}, "lowest_mixture_of_other_formulas": [{"formula": "Co", "share_of_atoms": 0.625}, {"formula": "VCo", "space_group": "Pm-3m", "share_of_atoms": 0.25, "formation_energy_eV_per_atom": -0.155, "structure_is_from": "the Materials Project"}, {"formula": "VPd2", "space_group": "Immm", "share_of_atoms": 0.125, "formation_energy_eV_per_atom": -0.314, "structure_is_from": "the Materials Project"}], "energy_above_that_mixture_meV_per_atom": 109}, "notes_on_the_results": {"notes": ["The formation energy is relative to bcc V, ferromagnetic fcc Co (lower in r²SCAN than its usual form) and fcc Pd (ferromagnetic in r²SCAN, unlike the real metal; the moments lower that metal by about 10 meV per Pd atom)."]}, "run_times": {"relaxation_and_ground_state": ["The learned potential PET-OMat, first guess at the structure, which DFT may not use (12 atoms): 6 s on 4 vCPUs (AMD EPYC).", "r²SCAN single point, 2 runs (12 atoms, spin-polarised): 81 s (256 k-points, light settings) and 94 s (100 k-points) on 4 vCPUs (Intel Xeon).", "r²SCAN relaxation, 2 runs (12 atoms, 288 k-points, spin-polarised): 20 s (8 steps) and 53 s (9 steps) on 16 vCPUs (Intel Xeon).", "r²SCAN single point, 83 runs (12 atoms, 256 k-points, light settings): from 21 s to 7.1 min (spin-polarised) on 4 vCPUs (Intel Xeon), summing to 2.5 h.", "r²SCAN single point, 3 runs (spin-polarised): from 29 s (12 atoms, 726 k-points) to 2.9 min (24 atoms, 128 k-points, light settings) on 16 vCPUs (Intel Xeon), summing to 4.0 min.", "r²SCAN single point with band energies (12 atoms, 726 k-points, bands at 164 k-points, spin-polarised): 55 s on 16 vCPUs (Intel Xeon).", "Together these used 12 vCPU-hours."]}}